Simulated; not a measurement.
{"formula": "Fe4Pd5Ag", "space_group": "P4/mmm", "property": "relaxed structure and formation energy", "method": {"name": "r²SCAN", "program": "dft", "known_error": "On magnetic metals in our tests, it missed measured formation enthalpies by 0.08 eV per atom and volumes by 2% on average. Its competing phases and elements may have used any of our builds. Put on one zero, their energies agreed within 0.13 meV per atom in nine of ten, but about one magnetic run in fifty ended in another state."}, "notes": ["A learned potential took the relaxation's first steps, and DFT finished it. No distortion of lower symmetry was looked for, except any that an order of spins or orbitals brings, so the crystal may be unstable against one.", "The hull is built from a list of measured and predicted phases of these elements, in the same method. Most of those were relaxed by a learned potential and then loosely by DFT, which in a few left the potential's cell as it was.", "In our tests the cohesive energies of 22 transition metals missed by 0.4 eV per atom on average, and a compound carries its elements' errors in proportion.", "The states at the Fermi level are averaged over about 0.1 eV.", "A label such as Fe1 counts that element's sites, in the structure's order.", "The formation energy is relative to ferromagnetic bcc Fe, fcc Pd (ferromagnetic in r²SCAN, unlike the real metal; the moments lower that metal by about 10 meV per Pd atom) and fcc Ag.", "Our list of phases has no other structure of this formula, so none was compared.", "r²SCAN puts the magnetic metals Cr, Fe and Co too low in energy beside many of their compounds, so one that has been made can seem unstable, most of all where that element is among its competing phases. In our tests, the formation energies of CoSb, Co₂P, Zr₂Co, HfCo₂, FeGe, FeSi and Cr₃Si lay about 0.1 to 0.2 eV per atom above measured ones, but those of Pt's alloys with Cr or Fe (CrPt₃, FePt, FePt₃ and Fe₃Pt) lay about as far below.", "r²SCAN can give a metal moments that are too large, or that the real one lacks, and can choose the wrong order."], "caution": "Some of these results are doubtful; see the notes after them.", "values": {"formation_energy_eV_per_atom": -0.111, "energy_above_hull_meV_per_atom": 14, "cohesive_energy_eV_per_atom": 4.31, "band_gap_eV": 0.0, "states_at_fermi_level_per_eV_per_atom": 0.66, "unenhanced_sommerfeld_coefficient_mJ_per_K2_per_mol_of_atoms": 1.55, "density_g_per_cm3": 10.1, "volume_Å3_per_atom": 14.2, "magnetic_order": "ferromagnetic", "kind_of_order_is_decided_in_this_method": false, "net_moment_μB_per_formula_unit": 14.28, "dimensions_of_bonding": 3, "is_polar": false, "nearest_neighbours_Å": {"Fe–Pd": 2.63, "Ag–Ag": 2.74}, "neighbours": {"Fe1": "8 Pd at 2.67 Å and 4 Fe at 2.74 Å [cuboctahedron]", "Fe2": "8 Pd (4 at 2.63 and 4 at 2.68 Å) and 4 Fe at 2.74 Å [cuboctahedron]", "Pd1": "8 Fe at 2.67 Å and 4 Pd at 2.74 Å [cuboctahedron]", "Pd2": "8 Fe (4 at 2.67 and 4 at 2.68 Å) and 4 Pd at 2.74 Å [cuboctahedron]", "Pd3": "4 Fe at 2.63 Å, 4 Pd at 2.74 Å and 4 Ag at 2.88 Å [cuboctahedron]", "Ag": "4 Ag at 2.74 Å and 8 Pd at 2.88 Å [cuboctahedron]"}, "shortest_distances_of_other_pairs_Å": {"Fe–Ag": 3.91}, "lowest_mixture_of_other_formulas": [{"formula": "FePd2", "space_group": "I4/mmm", "share_of_atoms": 0.6, "formation_energy_eV_per_atom": -0.161, "structure_is_from": "Alexandria"}, {"formula": "Fe3Pd", "space_group": "P4/nmm", "share_of_atoms": 0.267, "formation_energy_eV_per_atom": -0.07, "structure_is_from": "our own calculations"}, {"formula": "PdAg3", "space_group": "P4/mmm", "share_of_atoms": 0.133, "formation_energy_eV_per_atom": -0.075, "structure_is_by_analogy": true}], "energy_above_that_mixture_meV_per_atom": 14}, "structure": {"cell": {"a": 2.742, "c": 18.876}, "sites": [["Fe", "2g", 0, 0, 0.0976], ["Fe", "2g", 0, 0, 0.293], ["Pd", "1c", 0.5, 0.5, 0], ["Pd", "2h", 0.5, 0.5, 0.1952], ["Pd", "2h", 0.5, 0.5, 0.3872], ["Ag", "1b", 0, 0, 0.5]], "relaxed_in": "r²SCAN", "before_relaxation": {"source": "a calculated one from the Alexandria database", "space_group": "P4/mmm", "cell": {"a": 2.753, "c": 19.033}, "sites": [["Fe", "2g", 0, 0, 0.0976], ["Fe", "2g", 0, 0, 0.2925], ["Pd", "1c", 0.5, 0.5, 0], ["Pd", "2h", 0.5, 0.5, 0.1949], ["Pd", "2h", 0.5, 0.5, 0.3864], ["Ag", "1b", 0, 0, 0.5]]}}, "notes_on_the_results": {"notes": ["The magnetic order is undecided, since the lowest states are too close to rank with confidence."]}, "run_times": {"relaxation_and_ground_state": ["The learned potential PET-OMat, first guess at the structure, which DFT may not use (10 atoms): 9 s on 4 vCPUs (AMD EPYC).", "r²SCAN single point, 11 runs (10 atoms): from 9 s (392 k-points, light settings) to 35 s (392 k-points, spin-polarised, light settings) on 4 vCPUs (AMD EPYC), summing to 4.5 min.", "r²SCAN single point, 17 runs (spin-polarised): from 13 s (20 atoms, 196 k-points, light settings) to 95 s (40 atoms, 128 k-points, light settings) on 16 vCPUs (AMD EPYC), summing to 6.8 min.", "r²SCAN relaxation (10 atoms, 256 k-points, spin-polarised, 5 steps): 13 s on 16 vCPUs (AMD EPYC).", "r²SCAN single point, 7 runs (20 atoms, spin-polarised): from 28 s (200 k-points, light settings) to 3.8 min (196 k-points, light settings) on 16 vCPUs (AMD EPYC), summing to 7.6 min.", "r²SCAN relaxation, 2 runs (20 atoms, spin-polarised): 1.8 min (243 k-points, 5 steps) and 3.6 min (169 k-points, 8 steps) on 16 vCPUs (AMD EPYC).", "r²SCAN single point with band energies (10 atoms, 676 k-points, bands at 177 k-points, spin-polarised): 28 s on 16 vCPUs (AMD EPYC).", "Together these used 5.8 vCPU-hours."]}}